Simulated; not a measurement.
{"formula": "Rb3Cu2MgBr9", "space_group": "P-3m1", "property": "magnetic ground state among collinear orders", "method": {"name": "r²SCAN+rVV10", "program": "dft", "known_error": "On insulators without a U in our tests, it told rightly whether a magnet has a net moment or is an antiferromagnet in 124 of 135, missed measured ordered moments by 0.4 μB on average, and gave an order to 9 of 22 that really have none. Its competing phases and elements may have used any of our builds. Put on one zero, their energies agreed within 0.13 meV per atom in nine of ten, but about one magnetic run in fifty ended in another state."}, "notes": ["The moments are spins alone, and a site's is that within a sphere whose radius is about 0.4 of its atom's shortest bond.", "A label such as Br1 counts that element's sites, in the structure's order.", "Without a U, the gap in r²SCAN+rVV10 of a compound with moments on an open d shell can be several times too narrow."], "caution": "Some of these results are doubtful; see the notes after them.", "structure": {"cell": {"a": 7.322, "c": 8.982}, "sites": [["Rb", "1a", 0, 0, 0], ["Rb", "2d", "1/3", "2/3", 0.3359], ["Cu", "2d", "1/3", "2/3", 0.84], ["Mg", "1b", 0, 0, 0.5], ["Br", "3e", 0.5, 0, 0], ["Br", "6i", 0.1691, 0.8309, 0.672]], "relaxed_in": "r²SCAN+rVV10", "starting_structure": "a calculated one from the Alexandria database"}, "values": {"magnetic_order": "antiferromagnetic", "kind_of_order_is_decided_in_this_method": true, "net_moment_μB_per_formula_unit": 0.0, "site_moments_μB": {"Cu": [0.37, -0.37], "Br1": [0.1, -0.1, 0.0], "Br2": [0.03, -0.03]}, "list_of_orders": [{"order": "the ground state's order (spins opposed in 1/3 of the Cu–Cu pairs at 5.10 Å and 1/3 at 7.43 Å)", "energy_meV_per_magnetic_atom": -6.3}, {"order": "spins opposed in 1/3 of the Cu–Cu pairs at 5.10 Å and 2/3 at 7.43 Å", "energy_meV_per_magnetic_atom": -5.6}, {"order": "no moments", "energy_meV_per_magnetic_atom": 0}]}, "ground_state": {"method": "r²SCAN+rVV10", "program": "dft", "energy_above_hull_meV_per_atom": 43}, "notes_on_the_results": {"notes": ["By their coarse meshes of k-points, the list's energies can be several meV off.", "Spins are opposed in 1/3 of the Cu–Cu pairs at 5.11 Å and in 2/3 at 7.32 Å. The spins form (100) layers 2.1 to 4.2 Å apart, two up and two down. The pairs that Br bridges at over 140° are Cu–Br–Cu at 5.11 Å (180°), 1/3 opposed.", "This is the lowest state found from ten collinear starts. The list's distances and energies, per Cu, are from rougher runs with fewer k-points, on the structure relaxed from parallel spins. With the two compared states relaxed and with the full k-points, this state lies 12.6 meV per Cu below the state without moments.", "In its magnetic order, a distortion strains the crystal by up to 1.0% and shifts atoms by up to 0.05 Å, which is averaged out in the structure that is given. Before that averaging, Cu has 6 Br at 2.50 to 2.61 Å."]}}